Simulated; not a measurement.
{"formula": "Ta2V0.25Co0.75O6", "space_group": "P4_2/mnm", "property": "random alloy", "of": {"alloy": "Ta2V1-xCoxO6", "x": 0.75}, "method": {"name": "r²SCAN+U (U = 2.3 eV on Co and 1 eV on V) on a special quasirandom cell of 108 atoms, at 0 K and without the entropy of mixing; the gap is HSE06's without spin–orbit coupling, from that cell's highest filled level to its lowest empty one", "program": "The DFT code, and icet 4.0 for the arrangement", "known_error": "In our tests on 44 magnetic insulators of 3d metals, HSE06 missed the measured gap, mostly an edge of absorption, by 0.7 eV on average, and was usually too wide."}, "notes": ["The gap is that of one small arrangement, whose outermost levels may lie on a few atoms, so it can differ in a larger cell.", "In our tests two codes' mixing energies differed by up to 1.3 meV per atom, which here would be 0.06 eV in the interaction parameter.", "r²SCAN+U can choose the wrong magnetic order for an end member, or give one to a crystal that really has none.", "The cell holds only 3 V atoms, so it is a rough stand-in for a random alloy.", "The distances are means over each shared site's 6 nearest atoms.", "The formation energy is relative to bcc Ta, Co's fitted energy, V's fitted energy and O₂'s fitted energy."], "caution": "Some of these results are doubtful; see the notes after them.", "structure": {"cell": {"a": 4.756, "c": 9.157}, "sites": [["Ta", "4e", 0, 0, 0.3309], [{"V": 0.25, "Co": 0.75}, "2a", 0, 0, 0], ["O", "4f", 0.3117, 0.3117, 0], ["O", "8j", 0.2953, 0.2953, 0.3232]], "relaxed_in": "r²SCAN+U", "starting_structure": "one between the relaxed Ta2VO6 and CoTa2O6, both begun in the structure of Ta2VO6, which is a measured one from the Crystallography Open Database"}, "values": {"band_gap_eV": 1.63, "mixing_energy_meV_per_atom": 0.1, "interaction_parameter_eV_per_shared_site": 0.003, "formation_energy_eV_per_atom": -2.869, "net_spin_moment_μB_per_atom": 0.0, "mean_sizes_of_spin_moments_in_atomic_spheres_μB": {"Co": 2.62, "V": 2.14}, "density_g_per_cm3": 8.25, "volume_Å3_per_atom": 11.51, "volume_above_vegards_law_percent": 0.0, "mean_nearest_neighbour_distances_Å": {"V–O": 2.12, "Co–O": 2.11}}, "ground_state": {"method": "r²SCAN+U", "program": "dft", "energy_above_hull_meV_per_atom": 5}, "notes_on_the_results": {"notes": ["Among measured and predicted phases the hull is of CoTa2O6 (P4_2/mnm), Ta2O5 (C2/c), TaVO4 (I4_1md) and Co, and lies 5 meV per atom below the end members in this structure, from which the mixing energy is taken.", "The cell's spins were started in the antiferromagnetic order that was found for CoTa2O6, with its ions' orbitals filled as in the end members. No other start was tried, so a lower state may exist, and a real alloy's spins may be disordered. The mixing energy is taken from each end member's own lowest state, which for Ta2VO6 is antiferromagnetic.", "The structure is the supercell's average, in Ta2VO6's symmetry, and the atoms lie up to 0.03 Å from its sites. A learned potential took the relaxation's first steps, and DFT finished it.", "The lowest calculated mixture of competing phases rests on the fitted energy of Co, with which that metal's compounds are usually off by 0.1 eV for each of its atoms, and seldom by over 0.3. Alloys and other metal-rich compounds of Co are left out in r²SCAN+U, and one of them might lower the mixture."]}, "run_times": {"this_property": ["r²SCAN+U single point, 7 runs (18 atoms): from 8 s (100 k-points, light settings) to 17 s (192 k-points, spin-polarised) on 4 vCPUs (AMD EPYC), summing to 82 s.", "r²SCAN+U single point, 6 runs (spin-polarised): from 8 s (18 atoms, 256 k-points) to 27 s (36 atoms, 64 k-points, light settings) on 16 vCPUs (AMD EPYC), summing to 93 s.", "r²SCAN+U relaxation (18 atoms, 100 k-points, spin-polarised, 6 steps): 11 s on 16 vCPUs (AMD EPYC).", "r²SCAN+U single point with band energies, 3 runs (36 atoms, spin-polarised): from 20 s (32 k-points, bands at 14 k-points) to 72 s (96 k-points, bands at 61 k-points) on 16 vCPUs (AMD EPYC), summing to 2.4 min.", "r²SCAN+U+SOC single point with band energies (36 atoms, 32 k-points, bands at 14 k-points): 4.9 min on 16 vCPUs (AMD EPYC).", "The learned potential PET-OMat, first guess at the structure, which DFT may not use (18 atoms): 10 s on 4 vCPUs (AMD EPYC).", "r²SCAN+U single point, 11 runs: from 8 s (18 atoms, 75 k-points, light settings) to 37 s (36 atoms, 32 k-points, spin-polarised, light settings) on 4 vCPUs (AMD EPYC), summing to 3.4 min.", "r²SCAN+U single point, 5 runs (spin-polarised): from 14 s (36 atoms, 32 k-points, light settings) to 12 min (108 atoms, 45 k-points) on 16 vCPUs (AMD EPYC), summing to 13 min.", "r²SCAN+U search for the lowest filling of the orbitals, 2 runs (spin-polarised, light settings): 31 s (36 atoms, 12 k-points) and 93 s (18 atoms, 18 k-points) on 4 vCPUs (AMD EPYC).", "r²SCAN+U relaxation, 2 runs (spin-polarised): 14 s (18 atoms, 75 k-points, 5 steps) and 9.0 min (108 atoms, 18 k-points, 7 steps) on 16 vCPUs (AMD EPYC).", "r²SCAN+U single point with band energies, 4 runs (spin-polarised): from 61 s (36 atoms, 96 k-points, bands at 29 k-points) to 18 min (108 atoms, 45 k-points, bands at 86 k-points) on 16 vCPUs (AMD EPYC), summing to 34 min.", "The learned potential PET-OMat, relaxations of the shaken end members, with the choice of their supercell (108 atoms): 59 s on 4 vCPUs (AMD EPYC).", "icet and the learned potential PET-OMat, search for a special quasirandom structure, and its relaxation to start DFT from (108 atoms): 79 s on 4 vCPUs (AMD EPYC).", "HSE06 single point with band energies (108 atoms, 8 k-points, bands at 2 k-points, spin-polarised): 8.1 min on 32 vCPUs (AMD EPYC).", "Together these used 22 vCPU-hours.", "Of these, the runs added for a random alloy's supercell (methods run: r²SCAN+U, a learned potential, HSE06) used 21 vCPU-hours.", "A calculation may also rest on runs that weren't added for it.", "Its runs, timed or not, include those on its pure end members."]}}